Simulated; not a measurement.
{"formula": "BaMg2Sb2", "space_group": "Pnma", "property": "electric field gradients and quadrupole couplings", "method": {"name": "r²SCAN+rVV10", "program": "dft", "known_error": "In our tests on 74 crystals, 83 quadrupole couplings of various elements lay typically 10% from the measured ones, and within 25% four times in five, though small ones can be far off."}, "notes": ["The gradients are for atoms at rest. Vzz is the tensor's principal value of largest size. A coupling is the size of eQVzz/h, for the isotope's tabulated quadrupole moment Q (Stone, IAEA, INDC(NDS)-0833, 2021). A site's number counts its element's sites in the structure's order.", "Spin–orbit coupling is left out, which can move the gradients at and beside Sb. In our tests it moved some heavy elements' by next to nothing, and Bi's in Bi₂Se₃ by over half.", "The remaining notes are on the crystal's structure and ground state.", "Without spin–orbit coupling, a narrow gap in r²SCAN+rVV10 of a compound of Sb, Te, Hg or Tl can be too wide as well as too narrow.", "With spin–orbit coupling a gap in r²SCAN+rVV10 is usually too narrow, so it needn't be nearer the real one than the gap without."], "caution": "Some of these results are doubtful; see the notes after them.", "structure": {"cell": {"a": 11.249, "b": 4.649, "c": 11.995}, "sites": [["Ba", "4c", 0.248, 0.25, 0.1843], ["Mg", "4c", 0.4125, 0.25, 0.4516], ["Mg", "4c", 0.4524, 0.25, 0.8992], ["Sb", "4c", 0.0162, 0.25, 0.8295], ["Sb", "4c", 0.1654, 0.25, 0.4716]], "relaxed_in": "r²SCAN+rVV10", "starting_structure": "a guess, made by putting other elements into another crystal's structure, and relaxing or resizing it with learned potentials"}, "values": {"sites": {"Ba": {"Vzz_1e21_V_per_m2": -5.19, "asymmetry": 0.92, "isotope": "137Ba", "quadrupole_coupling_size_MHz": 29.6, "highest_NQR_line_MHz": 16.8}, "Mg1": {"Vzz_1e21_V_per_m2": -0.198, "asymmetry": 0.01, "isotope": "25Mg", "quadrupole_coupling_size_MHz": 0.954, "highest_NQR_line_MHz": 0.286}, "Mg2": {"Vzz_1e21_V_per_m2": 0.43, "asymmetry": 0.84, "isotope": "25Mg", "quadrupole_coupling_size_MHz": 2.05, "highest_NQR_line_MHz": 0.557}, "Sb1": {"Vzz_1e21_V_per_m2": -4.77, "asymmetry": 0.9, "Vzz_axis": "along a", "isotope": "121Sb", "quadrupole_coupling_size_MHz": 62.6, "highest_NQR_line_MHz": 16.8}, "Sb2": {"Vzz_1e21_V_per_m2": 3.2, "asymmetry": 0.26, "Vzz_axis": "along a (towards a neighbouring Mg)", "isotope": "121Sb", "quadrupole_coupling_size_MHz": 42.1, "highest_NQR_line_MHz": 12.4}}}, "ground_state": {"method": "r²SCAN+rVV10", "program": "dft", "energy_above_hull_meV_per_atom": 40, "magnetic_order": "none"}, "notes_on_the_results": {"notes": ["By Löwdin's projections, Sb1's p orbital along the axis of Vzz holds 1.53 electrons, and the two across it 1.54 each on average; Sb2's p orbital along the axis of Vzz holds 1.58 electrons, and the two across it 1.54 each on average. These counts move charge from anions to cations, so they compare only between sites with like neighbours, and to about 0.03 electron. In our tests an imbalance of under 0.2 electron followed the gradient poorly.", "Where the asymmetry is near 1, Vzz's sign and axis say little.", "The remaining notes are on the crystal's structure and ground state.", "The crystal lies 40 meV per atom above another structure of this formula, a measured one (COD 7221202) in space group P-3m1."]}, "run_times": {"this_property": ["r²SCAN+rVV10 single point with electric field gradients (20 atoms, 72 k-points): 17 s on 16 vCPUs (Intel Xeon).", "r²SCAN+rVV10 single point (20 atoms, 72 k-points): 34 s on 16 vCPUs (Intel Xeon).", "Together these used 14 vCPU-minutes."]}}